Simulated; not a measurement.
{"material": "amorphous HfO₂", "defect": "interstitial H", "method": "These results are calculated by density functional theory, in the hybrid HSE06 unless a key names another functional. The film is modelled by 6 periodic cells, with no surface, which were chosen from 12 for a low energy and a wide gap. First the learned potential PET-MAD-S 1.6 quenched them from the melt at about 70 K/ps, with springs to keep hot anions from pairing. r²SCAN then aged each by keeping whichever of over 100 local disturbances lowered it, and r²SCAN+rVV10 relaxed it to zero stress. Plain r²SCAN then relaxed its atoms once more. Each site is a random hollow of a cell. The film only relaxes about the defect, and isn't melted or annealed with it, so an impurity that was there during growth may be bonded otherwise. The search can move the defect by a bond or more, and to another place at each charge. Our plane-wave PAW DFT code relaxed each charge at fixed volume and spin, first in r²SCAN (500 eV) from distorted starts and from the neighbouring charges' structures, and then in HSE06 (450 eV) from the best of those, at Γ. Spin–orbit coupling and zero-point motion are left out. Charged cells have Kumagai and Oba's correction, and vertical levels that of Gake et al., both in our own code, with the film's dielectric constants from perturbation theory in r²SCAN, at Γ in one to three of its cells.", "known_error": "In our tests, mostly on vacancies, H and main-group guests in oxides and nitrides, a site's thermodynamic level in HSE06 moved by 0.05 eV in VASP at the same structures (root mean square), by 0.2 in a cell four times as large, and by 0.2 with 60% more starts, which moved a mean of six sites by 0.1. Most hardly moved, and a few by 1 eV or more. Those starts moved HSE06's vertical levels by 0.4 eV, and formation energies in both HSE06 and r²SCAN by 0.2, apart from two sites in Si₃N₄. Where we compared them, HSE06's gaps of such cells lay from about 1.5 eV under measured ones (SiO₂ and AlN) to about 1 over (Nb₂O₅), so whether a level near an edge is in a real film's gap isn't settled.", "check_against_measurements": "In HSE06, eleven vertical levels in amorphous oxides were 0.9 eV from measured absorption, photoemission and detrapping energies (root mean square), which misses our bar of 0.6, though an absorption also has the attraction that these leave out. The error in a change was 1.2 eV, against 2.1 for predicting none. HSE06's thermodynamic levels in two silicate glasses failed against redox potentials in melts: under 80% of pairs were in order, and changes were worse than predicting none. A melt compensates each charge and these cells don't, and the errors follow the defect's charge, by about 1 eV for each unit.", "definitions": "A level is the Fermi level at which two relaxed charges are equal in energy, whatever barrier lies between them. A vertical level keeps the atoms of its first charge, and has no attraction between electron and hole. Each method's edges are its own highest filled and lowest empty levels of the same cell with nothing added. They can be tail states, and they and the film's own traps can lie on the miscoordinated atoms that a fast quench leaves. U is the level at which a charge gains an electron less that at which it loses one. It is given only at sites where every carrier is on or beside the defect, so its mean needn't be the difference of the mean levels. A carrier counts as spread if under about half of it lies in a sphere of 15 atoms' volume. So small a cell can't hold a shallow, hydrogen-like state. A state with no unpaired electron is spin-restricted. Each method has its own state of each charge, which is the lowest that it found, except that one with a spread carrier has to be 0.7 eV lower to count, and one with a carrier trapped elsewhere 0.5 eV. Charges that weren't tried can be lower, as the film itself can trap further carriers. A bond is any contact within 0.45 Å of the covalent radii's sum that no third atom bridges at over 80°. Formation energies have the Fermi level at the method's own valence edge, and exchange atoms with H₂ molecules. They leave out what the glass itself gained, where undoing the defect shows a gain. An atom's spin or share is that in its Voronoi cell.", "charges_tried": ["+1", "0", "−1"], "site": "9 of 12", "place_angstrom": [3.36, 2.77, 7.37], "the_host_cells_atoms_by_number_of_bonds_in_r2scan": {"Hf": {"5": 1, "6": 13, "7": 21, "8": 1}, "O": {"2": 1, "3": 49, "4": 21, "5": 1}}, "structure_before_relaxing_made_from_the_r2scan_host": {"lattice_angstrom": [[10.938, -0.028, -0.03], [-0.025, 11.198, -0.152], [-0.032, -0.155, 10.97]], "positions_angstrom": {"Hf1": [6.68, 6.66, 3.52], "Hf2": [5.98, 1.16, 1.39], "Hf3": [10.53, 9.28, 6.73], "Hf4": [8.79, 0.35, 9.76], "Hf5": [5.12, 8.15, 1.07], "Hf6": [5.06, 5.29, 9.14], "Hf7": [2.03, 9.23, 1.51], "Hf8": [10.78, 1.2, 7.3], "Hf9": [0.88, 11.02, 4.26], "Hf10": [2.1, 4.07, 8.31], "Hf11": [7.64, 8.37, 9.2], "Hf12": [6.44, 10.15, 6.79], "Hf13": [2.28, 2.23, 1.56], "Hf14": [10.41, 8.07, 0.11], "Hf15": [1.04, 5.84, 5.53], "Hf16": [5.57, 2.1, 8.78], "Hf17": [10.15, 6.3, 8.27], "Hf18": [4.31, 5.18, 5.21], "Hf19": [4.87, 4.41, 1.29], "Hf20": [6.79, 6.37, 6.71], "Hf21": [10.22, 4.42, 2.96], "Hf22": [9.7, 7.99, 3.35], "Hf23": [2.2, 5.89, 10.92], "Hf24": [1.15, -0.02, 10.28], "Hf25": [4.48, 10.11, 9.85], "Hf26": [7.17, 3.62, 3.73], "Hf27": [3.73, 8.35, 4.34], "Hf28": [1.99, 2.65, 5.27], "Hf29": [8.8, 1.16, 4.87], "Hf30": [8.14, 5.59, 0.51], "Hf31": [3.17, 10.43, 6.83], "Hf32": [6.45, 10.24, 3.34], "Hf33": [9.12, 10.87, 1.59], "Hf34": [5.0, 1.33, 5.14], "Hf35": [8.44, 3.49, 8.12], "Hf36": [10.64, 3.07, 10.77], "O37": [4.13, 3.11, 4.81], "O38": [10.12, 0.3, 3.44], "O39": [2.72, 10.81, 8.86], "O40": [5.93, 8.7, 10.24], "O41": [3.45, 8.84, 10.97], "O42": [2.77, 8.72, 6.07], "O43": [6.44, 3.84, 8.11], "O44": [6.55, 6.6, 8.76], "O45": [6.88, 2.2, 5.1], "O46": [9.47, 10.98, 6.2], "O47": [2.85, 4.48, 1.15], "O48": [9.28, 4.02, 1.08], "O49": [10.67, 6.25, 3.95], "O50": [9.57, 6.83, 1.56], "O51": [7.49, 10.39, 8.51], "O52": [5.23, 0.78, 10.31], "O53": [7.72, 0.53, 11.42], "O54": [2.3, 9.81, 3.5], "O55": [0.19, 7.32, 6.65], "O56": [2.79, 6.46, 4.64], "O57": [10.61, 10.83, 8.56], "O58": [3.47, 7.97, 2.3], "O59": [5.57, 10.28, 1.34], "O60": [8.95, 9.64, -0.3], "O61": [5.37, 0.91, 7.2], "O62": [8.14, 7.46, 4.57], "O63": [7.1, 8.33, 7.02], "O64": [10.7, 9.17, 4.68], "O65": [1.09, 4.36, 10.06], "O66": [9.1, 3.02, 3.86], "O67": [0.47, 6.8, 9.77], "O68": [8.19, 9.33, 2.62], "O69": [4.89, 10.07, 5.2], "O70": [5.29, 7.09, 5.11], "O71": [1.27, 7.32, 1.15], "O72": [0.41, 4.92, 7.39], "O73": [1.51, 1.97, 10.61], "O74": [8.54, 5.43, 7.22], "O75": [4.37, 6.29, 0.14], "O76": [7.69, 0.67, 2.88], "O77": [10.01, 2.09, 9.04], "O78": [4.01, 3.38, 8.98], "O79": [9.32, 4.5, 9.63], "O80": [0.77, 4.07, 4.46], "O81": [5.13, 5.16, 3.13], "O82": [9.46, 8.28, 8.15], "O83": [4.26, 2.41, 1.27], "O84": [7.54, 1.86, 9.11], "O85": [6.68, 6.8, 1.4], "O86": [0.9, 9.48, -0.3], "O87": [7.26, 10.9, 5.1], "O88": [6.61, 5.03, 5.09], "O89": [9.15, 2.34, 6.62], "O90": [2.61, 4.49, 6.27], "O91": [5.66, 8.41, 3.12], "O92": [1.95, 1.58, 3.46], "O93": [3.05, 0.81, 5.67], "O94": [2.23, 11.33, 0.97], "O95": [5.2, 0.71, 3.31], "O96": [0.23, 1.56, 5.35], "O97": [3.02, 5.78, 8.99], "O98": [1.09, 10.68, 6.47], "O99": [4.92, 5.58, 7.08], "O100": [10.31, 0.84, 0.31], "O101": [0.56, 3.38, 1.78], "O102": [10.72, 9.29, 1.93], "O103": [6.3, 4.62, -0.23], "O104": [8.11, 5.24, 2.87], "O105": [4.79, 9.66, 7.92], "O106": [6.48, 3.09, 1.97], "O107": [8.74, 6.89, 10.13], "O108": [1.59, 2.31, 7.4], "H109": [3.36, 2.77, 7.37]}}, "gap_in_hse06_ev": 5.76, "gap_in_r2scan_ev": 4.62, "levels": [{"charges": "+1/0", "above_valence_edge_in_hse06_ev": 5.26, "below_conduction_edge_in_hse06_ev": 0.5, "above_valence_edge_in_r2scan_ev": 4.41}, {"charges": "0/−1", "above_valence_edge_in_hse06_ev": 1.85, "below_conduction_edge_in_hse06_ev": 3.91, "above_valence_edge_in_r2scan_ev": 0.99}, {"charges": "+1/−1", "above_valence_edge_in_hse06_ev": 3.55, "below_conduction_edge_in_hse06_ev": 2.21, "above_valence_edge_in_r2scan_ev": 2.7}], "vertical_levels": [{"from_charge": "0", "to_charge": "+1", "above_valence_edge_in_hse06_ev": 3.47, "below_conduction_edge_in_hse06_ev": 2.29}, {"from_charge": "−1", "to_charge": "0", "above_valence_edge_in_hse06_ev": 0.16, "below_conduction_edge_in_hse06_ev": 5.6}], "u_by_charge_in_hse06_ev": {"0": -3.41}, "states_in_hse06": [{"charge": "+1", "unpaired_electrons": 0, "carriers": "on or beside the defect", "lowest_of_the_charges_tried_at_fermi_levels": "below 3.55 eV", "formation_energy_in_hse06_ev": -3.08, "formation_energy_in_r2scan_ev": -2.26, "correction_included_in_hse06_ev": 0.11, "bonds_of_the_added_H": "O at 0.97 Å", "unpaired_electrons_tried_in_either_method": [0], "starts": {"HSE06": 1, "r²SCAN": 25}, "largest_force_ev_per_angstrom": 0.032, "relaxed_positions_of_atoms_that_moved_over_0.15_angstrom": {"O73": [1.7, 1.93, 10.51], "O94": [2.07, 11.34, 1.01], "H109": [2.47, 2.32, 10.06]}}, {"charge": "0", "unpaired_electrons": 1, "carriers": "on or beside the defect", "formation_energy_in_hse06_ev": 2.18, "formation_energy_in_r2scan_ev": 2.15, "bonds_of_the_added_H": "O at 0.98 Å", "atoms_with_most_spin": [{"atom": "H109", "spin": 0.2}, {"atom": "Hf16", "spin": 0.18, "from_the_added_atom_angstrom": 2.5, "bonds": "O at 2.02, O at 2.03, O at 2.03, O at 2.06, O at 2.17 Å"}, {"atom": "Hf34", "spin": 0.17, "from_the_added_atom_angstrom": 3.2, "bonds": "O at 1.99, O at 2.03, O at 2.07, O at 2.08, O at 2.17, O at 2.64 Å"}], "other_minima": [{"uncorrected_energy_over_this_in_hse06_ev": 0.29, "unpaired_electrons": 1}], "unpaired_electrons_tried_in_either_method": [1], "starts": {"HSE06": 2, "r²SCAN": 26}, "largest_force_ev_per_angstrom": 0.031, "relaxed_positions_of_atoms_that_moved_over_0.15_angstrom": {"Hf34": [5.0, 1.46, 5.26], "O37": [4.04, 3.13, 4.61], "O61": [5.28, 0.68, 7.26], "O78": [4.07, 3.47, 9.08], "O105": [4.76, 9.49, 7.89], "H109": [6.02, 3.87, 7.14]}}, {"charge": "−1", "unpaired_electrons": 0, "lowest_of_the_charges_tried_at_fermi_levels": "above 3.55 eV", "formation_energy_in_hse06_ev": 4.02, "formation_energy_in_r2scan_ev": 3.14, "correction_included_in_hse06_ev": 0.08, "bonds_of_the_added_H": "Hf at 2.01, Hf at 2.05 Å", "unpaired_electrons_tried_in_either_method": [0], "starts": {"HSE06": 1, "r²SCAN": 19}, "largest_force_ev_per_angstrom": 0.015, "relaxed_positions_of_atoms_that_moved_over_0.15_angstrom": {"Hf16": [5.49, 2.13, 8.58], "Hf34": [4.98, 1.48, 5.26], "O37": [4.01, 3.14, 4.56], "O61": [5.29, 0.62, 7.2], "O78": [4.02, 3.42, 9.15], "O84": [7.48, 1.77, 8.91], "O105": [4.76, 9.48, 7.89], "H109": [4.8, 2.81, 6.81]}}]}